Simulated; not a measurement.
{"what": "the Si 2p XPS line, atom by atom", "series": ["the Si 2p line in this stack, by the atom's bonds and depth, with typical atoms of the commonest and the most unlike bondings", "the Si 2p line of a film, from that of the Si beside it, by the film", "the Si 2p line of Si in each bonding at an interface, from that of the Si there, by the stack"], "stack": "SiO₂ on Si(001)", "model": "The clean cell has 258 atoms and is 12.2 × 12.2 Å in the plane. It repeats 18 Å of Si and 12 Å of amorphous SiO₂, with no vacuum. In the plane the Si has r²SCAN's lattice constant (a = 5.444 Å). The film is one small, fully bonded network of about 2.3 g/cm³, which stands in for the glass. The channel's atoms with one, two and three bonds to O number 2, 6 and 2 at interface 1, and 4, 5 and 2 at interface 2. The cell is one of 48 networks that were annealed by switching bonds under a model of springs, with six H atoms on chosen sorts of site. The learned potential PET-MAD relaxed the lowest, and r²SCAN chose among eight for a low energy, a clean gap, a small field in the channel and a usual density. The cell was aged until 47 anneals and pushes with PET-MAD proposed nothing that r²SCAN put 0.01 eV lower. r²SCAN then relaxed its atoms and its period. A real interface has many local structures, and this is only one.", "method": "XPS binding energies by ΔSCF in VASP 6.6.1, with plane waves to 420 eV and PAW potentials, in the screened hybrid HSE06, the meta-GGA r²SCAN and the GGA PBEsol, each self-consistent. A binding energy is the total energy with one core electron taken from one atom, less the ground state's, with the atoms held. The valence electrons relax about the hole. The hole is spherical and has no spin, and the other core electrons are frozen, so there are no multiplets, spin–orbit splittings, satellites or widths. The structures were relaxed beforehand in our DFT code's HSE06. The runs have the one k-point (¼, ¼, ¼). The electron leaves the cell, and the hole's periodic images are removed by this study's own solution of Komsa and Pasquarello's model, with the layers' calculated optical permittivities. That leaves a lone hole at its nearest interface, with the thick layer on each side going on for ever, and with any layer of under 8.5 Å between them as it is. No layer has free carriers. The PAW files are H, O and Si_GW. VASP's warning from BRMIX comes once, as a charged cell's run starts from neutral atoms' densities, and is harmless there. Where mixing didn't settle, a run went on by direct minimisation, and any error from FEXCP is that first try's.", "known_errors": "Against measurements, this study's HSE06 values (r²SCAN's at metals) were off on average by 0.32 eV (28.4%) in 55 shifts of atoms at interfaces or defects (with the right sign in 50 of the 51 of 0.3 eV or more), 0.33 eV (12.1%) in 16 shifts between layers (with the right sign in 16 of the 16 of 0.3 eV or more) and 0.42 eV (42% of a typical shift of 1 eV) in 38 lines counted from another element's or from a metal's Fermi level. Our marks are 25% with nine right signs in ten for each of the first two groups, and 0.5 eV for the third. By those, the first misses. Without GeO₂'s values, whose miss led us to change Ge's PAW file, the first group was 0.29 eV (26.6%) off, and the first misses. 49 more measured values have no calculated one. A measured peak's assignment to a bonding is itself often inferred, and some were measured on another shell, as Ga's and Ge's 3d. Of the shifts in the first two groups, Si's 36 were 0.20 eV (10.8%) off. As a test of the frozen core, HSE06's shifts between gas molecules were set against all-electron ΔSCF in PySCF: Si 2p was, on average over 5 shifts, 0.26 eV (12%) too large. In r²SCAN, a cell of twice the area moved six shifts in three clean stacks by up to 0.04 eV (4% of a shift of 1 eV), and a 4 × 4 mesh of k-points by up to 0.01. A shift between two layers includes this model's interface dipole. Its error can only be judged from the band offsets, which have the functional's own error too. In our DFT code's HSE06 its barrier for holes from Si into amorphous SiO₂, as a mean over its interfaces, is 0.74 eV (17%) under the median of 4 laboratories' measurements.", "conventions": "A shift is positive where the binding energy is higher, and counts from a layer's mean line in the clean stack: Si 2p from that of the Si. A mean line is that of the layer's regular inner atoms, with their mean initial state and the mean screening of up to three of them. A shift's initial-state part is that of the core's Kohn–Sham level in the ground state, and its final-state part is the rest, which comes from how the hole is screened. Each binding energy is calculated as a difference from the same line in a gas, and put on an absolute scale by the measured Si 2p at 107.3 eV in SiH₄ (as given in Ozaki, arXiv:1607.05544, 2016). A shift uses no measured value. The valence edge of Si is its bulk's, at the layer's middle in the clean stack, in each functional's own bands, and a crystal's includes spin–orbit coupling. Its distance from this cell's last filled level is our DFT code's, with r²SCAN's for PBEsol. A measurement from the Fermi level is higher by that level's height over the edge. An IAO charge is an atom's charge in our DFT code's intrinsic atomic orbitals, in HSE06, without the hole. Atoms keep their numbers in the clean stack. A depth counts from the plane that divides two layers, which an interface's own atoms can lie on either side of. Both interfaces are Si(001) under SiO₂.", "mean_lines": [{"line": "Si 2p", "layer": "Si", "inner_atoms": 90, "of_which_a_hole_counts_in_the_mean": 1, "shift_eV": "the zero", "Si 2p binding energy from the valence edge of Si, eV": {"HSE06": 99.15, "r²SCAN": 99.29, "PBEsol": 99.62}, "standard_deviation_of_their_initial_state_shifts_in_PBEsol_eV": 0.07, "slope_of_the_layer's_initial_state_shifts_along_z_in_PBEsol_eV_per_nm": 0.03, "part of the line that is screening by the other layers, in the continuum model, eV": 0.02}, {"line": "Si 2p", "layer": "amorphous SiO₂", "inner_atoms": 23, "of_which_a_hole_counts_in_the_mean": 3, "shift_eV": {"HSE06": 4.09, "r²SCAN": 4.21, "PBEsol": 3.82}, "Si 2p binding energy from the valence edge of Si, eV": {"HSE06": 103.24, "r²SCAN": 103.5, "PBEsol": 103.43}, "standard_deviation_of_their_initial_state_shifts_in_PBEsol_eV": 0.13, "slope_of_the_layer's_initial_state_shifts_along_z_in_PBEsol_eV_per_nm": 0.11, "part of the line that is screening by the other layers, in the continuum model, eV": -0.22}], "atoms_with_a_hole": [{"atom": "Si128", "place": "1.2 Å into the Si from interface 1", "bonds_angstrom": {"H133": 1.486, "O181": 1.635, "Si112": 2.328, "Si117": 2.333}, "iao_charge": 0.69, "Si 2p shift, eV": {"HSE06": 0.97, "r²SCAN": 1.02, "PBEsol": 0.87}, "parts_of_PBEsol's_shift_eV": {"initial_state": 0.25, "final_state": 0.62}}, {"atom": "Si127", "place": "1.2 Å into the Si from interface 1", "bonds_angstrom": {"O239": 1.652, "Si117": 2.351, "Si116": 2.363, "Si124": 2.47}, "iao_charge": 0.6, "Si 2p shift, eV": {"HSE06": 1.09, "r²SCAN": 1.1, "PBEsol": 0.97}, "parts_of_PBEsol's_shift_eV": {"initial_state": 0.7, "final_state": 0.27}}, {"atom": "Si124", "place": "0.9 Å into the Si from interface 1", "bonds_angstrom": {"Si113": 2.38, "Si148": 2.417, "Si118": 2.446, "Si127": 2.47}, "iao_charge": -0.12, "Si 2p shift, eV": {"HSE06": 0.36, "r²SCAN": 0.32, "PBEsol": 0.3}, "parts_of_PBEsol's_shift_eV": {"initial_state": 0.27, "final_state": 0.03}}, {"atom": "Si125", "place": "0.9 Å into the Si from interface 1", "bonds_angstrom": {"H132": 1.493, "Si115": 2.337, "Si131": 2.385, "Si114": 2.388}, "iao_charge": 0.0, "Si 2p shift, eV": {"HSE06": 0.36, "r²SCAN": 0.37, "PBEsol": 0.29}, "parts_of_PBEsol's_shift_eV": {"initial_state": -0.03, "final_state": 0.32}}, {"atom": "Si148", "place": "1.3 Å into the amorphous SiO₂ from interface 1", "bonds_angstrom": {"O232": 1.62, "O176": 1.635, "O207": 1.643, "Si124": 2.417}, "iao_charge": 1.47, "Si 2p shift, eV": {"HSE06": 2.89, "r²SCAN": 2.95, "PBEsol": 2.64}, "parts_of_PBEsol's_shift_eV": {"initial_state": 1.42, "final_state": 1.22}}, {"atom": "Si153", "place": "1.6 Å into the amorphous SiO₂ from interface 1", "bonds_angstrom": {"O222": 1.592, "O203": 1.599, "O238": 1.611, "O216": 1.626}, "iao_charge": 1.84, "Si 2p shift, eV": {"HSE06": 3.7, "r²SCAN": 3.8, "PBEsol": 3.41}, "parts_of_PBEsol's_shift_eV": {"initial_state": 1.36, "final_state": 2.05}}, {"atom": "Si138", "place": "3.1 Å into the amorphous SiO₂ from interface 1", "bonds_angstrom": {"H139": 1.46, "O241": 1.616, "O177": 1.62, "O176": 1.642}, "iao_charge": 1.56, "Si 2p shift, eV": {"HSE06": 3.31, "r²SCAN": 3.43, "PBEsol": 3.08}, "parts_of_PBEsol's_shift_eV": {"initial_state": 0.91, "final_state": 2.17}}, {"atom": "Si157", "place": "5.3 Å into the amorphous SiO₂ from interface 1", "bonds_angstrom": {"O220": 1.608, "O177": 1.61, "O258": 1.625, "O208": 1.629}, "iao_charge": 1.84, "Si 2p shift, eV": {"HSE06": 4.14, "r²SCAN": 4.25, "PBEsol": 3.86}, "parts_of_PBEsol's_shift_eV": {"initial_state": 1.5, "final_state": 2.36}}, {"atom": "Si155", "place": "5.6 Å into the amorphous SiO₂ from interface 1", "bonds_angstrom": {"O220": 1.599, "O211": 1.606, "O193": 1.617, "O254": 1.622}, "iao_charge": 1.85, "Si 2p shift, eV": {"HSE06": 4.11, "r²SCAN": 4.23, "PBEsol": 3.83}, "parts_of_PBEsol's_shift_eV": {"initial_state": 1.44, "final_state": 2.39}}, {"atom": "Si142", "place": "5.6 Å into the amorphous SiO₂ from interface 2", "bonds_angstrom": {"O211": 1.599, "O200": 1.605, "O212": 1.605, "O214": 1.623}, "iao_charge": 1.84, "Si 2p shift, eV": {"HSE06": 3.94, "r²SCAN": 4.05, "PBEsol": 3.66}, "parts_of_PBEsol's_shift_eV": {"initial_state": 1.26, "final_state": 2.4}}, {"atom": "Si173", "place": "2.0 Å into the amorphous SiO₂ from interface 2", "bonds_angstrom": {"O236": 1.607, "O178": 1.622, "O190": 1.637, "O227": 1.64}, "iao_charge": 1.83, "Si 2p shift, eV": {"HSE06": 4.25, "r²SCAN": 4.35, "PBEsol": 3.92}, "parts_of_PBEsol's_shift_eV": {"initial_state": 1.91, "final_state": 2.01}}, {"atom": "Si8", "place": "0.1 Å into the Si from interface 2", "bonds_angstrom": {"O134": 1.606, "O135": 1.61, "O235": 1.623, "Si7": 2.403}, "iao_charge": 1.45, "Si 2p shift, eV": {"HSE06": 2.28, "r²SCAN": 2.36, "PBEsol": 2.08}, "parts_of_PBEsol's_shift_eV": {"initial_state": 0.91, "final_state": 1.17}}, {"atom": "Si5", "place": "0.6 Å into the Si from interface 2", "bonds_angstrom": {"O178": 1.647, "O185": 1.661, "Si15": 2.338, "Si14": 2.353}, "iao_charge": 1.08, "Si 2p shift, eV": {"HSE06": 1.92, "r²SCAN": 1.96, "PBEsol": 1.74}, "parts_of_PBEsol's_shift_eV": {"initial_state": 1.08, "final_state": 0.66}}, {"atom": "Si16", "place": "2.0 Å into the Si from interface 2", "bonds_angstrom": {"Si6": 2.352, "Si27": 2.359, "Si25": 2.36, "Si7": 2.367}, "iao_charge": -0.06, "Si 2p shift, eV": {"HSE06": -0.01, "r²SCAN": -0.01, "PBEsol": -0.02}, "parts_of_PBEsol's_shift_eV": {"initial_state": -0.1, "final_state": 0.08}}, {"atom": "Si19", "place": "2.2 Å into the Si from interface 2", "bonds_angstrom": {"O134": 1.636, "Si9": 2.307, "Si30": 2.312, "Si28": 2.328}, "iao_charge": 0.52, "Si 2p shift, eV": {"HSE06": 0.49, "r²SCAN": 0.52, "PBEsol": 0.43}, "parts_of_PBEsol's_shift_eV": {"initial_state": 0.08, "final_state": 0.35}}, {"atom": "Si66", "place": "8.8 Å into the Si from interface 2", "bonds_angstrom": {"Si78": 2.349, "Si58": 2.355, "Si55": 2.358, "Si75": 2.361}, "iao_charge": 0.0, "Si 2p shift, eV": {"HSE06": 0.0, "r²SCAN": 0.0, "PBEsol": 0.0}, "parts_of_PBEsol's_shift_eV": {"initial_state": 0.0, "final_state": 0.0}}], "agreement_of_the_functionals_on_those_shifts": {"margin": 0.1, "all methods": {"on_each_atom's_sign": {"agree": 14, "disagree": 0, "too_close_to_tell": 2}, "on_each_pair's_order": {"agree": 114, "disagree": 0, "too_close_to_tell": 6}}, "r²SCAN against HSE06": {"on_each_atom's_sign": {"agree": 14, "disagree": 0, "too_close_to_tell": 2}, "on_each_pair's_order": {"agree": 115, "disagree": 0, "too_close_to_tell": 5}, "mean_difference": 0.0562, "mean_absolute_difference_as_percent_of_the_mean_size": 2.9, "mean_absolute_difference_in_changes_between_atoms_as_percent_of_their_mean_size": 3.1}, "PBEsol against HSE06": {"on_each_atom's_sign": {"agree": 14, "disagree": 0, "too_close_to_tell": 2}, "on_each_pair's_order": {"agree": 114, "disagree": 0, "too_close_to_tell": 6}, "mean_difference": -0.171, "mean_absolute_difference_as_percent_of_the_mean_size": 8.1, "mean_absolute_difference_in_changes_between_atoms_as_percent_of_their_mean_size": 6.7}}, "PBEsol's initial-state shifts of all the Si atoms, with no hole": [{"layer": "Si", "bonded_to": "two Si, one H and one O", "atoms": 1, "mean_eV": 0.25}, {"layer": "Si", "bonded_to": "three Si and one H", "atoms": 3, "mean_eV": -0.12, "range_eV": [-0.18, -0.03]}, {"layer": "Si", "bonded_to": "three O and one Si", "atoms": 4, "mean_eV": 1.28, "range_eV": [0.91, 1.45]}, {"layer": "Si", "bonded_to": "two O and two Si", "atoms": 11, "mean_eV": 0.97, "range_eV": [0.72, 1.33]}, {"layer": "Si", "bonded_to": "three Si and one O", "atoms": 5, "mean_eV": 0.38, "range_eV": [0.08, 0.7]}, {"layer": "Si", "bonded_to": "four Si", "atoms": 109, "mean_eV": -0.03, "range_eV": [-0.49, 0.27]}, {"layer": "amorphous SiO₂", "bonded_to": "three O and one H", "atoms": 1, "mean_eV": 0.91}, {"layer": "amorphous SiO₂", "bonded_to": "four O", "atoms": 32, "mean_eV": 1.45, "range_eV": [1.01, 1.91]}], "median minutes for one hole on 32 CPUs, with each functional starting from the last one's orbitals": {"PBEsol": 4.9, "r²SCAN": 5.8, "HSE06": 21.8}, "run_times": ["single points of the ground state in VASP, in PBEsol, then r²SCAN, then HSE06 (258 atoms): 2,171 s on 32 vCPUs (Intel Xeon).", "single points with a core hole in VASP, in PBEsol, then r²SCAN, then HSE06, 16 runs (258 atoms): 1,299 to 2,814 s each on 32 vCPUs (AMD EPYC, Intel Xeon)."]}